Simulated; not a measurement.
{"material": "amorphous Ga₂₉Se₅₅S₁₆", "family": "infrared chalcogenide glasses", "design": {"base": "Se", "second": "S", "second_percent": 16, "third": "Ga", "third_percent": 29, "fourth": null, "fourth_percent": 0}, "nominal_atomic_percent": {"Ga": 29.0, "S": 16.0, "Se": 55.0}, "method": "One cell of this glass. A learned potential (a NEP) made a melt of about 100 atoms at 1400 K. The DFT code then cooled it on r²SCAN+rVV10's own forces, from 1200 to 300 K at 14 K/ps under 0.3 GPa, at Γ, with large-core PAW datasets, a cutoff of 300 eV, a smearing of 0.15 eV, steps of 7 fs and a loose convergence of the electrons. It then relaxed the atoms and the volume at 0 K, with its usual datasets. One cell's values scatter about the glass's. The load was chosen to bring six trial glasses near their measured densities when a learned potential cooled them. So fast a quench leaves more disorder than a real glass has, and the composition may really crystallise or unmix. The DFT code calculated the cells in r²SCAN+rVV10 at Γ, without spin. A cell counts as relaxed if no force is over 0.15 eV/Å. A learned potential proposes how the ions follow a strain or a field, and directions in which it slides are pinned. That can leave one cell's modulus a fifth too high. The moduli are Voigt's averages, an upper bound. Neighbours are counted within 0.4 Å of the sum of their covalent radii but not across four-membered rings, and their means are over the atoms. The mean bond length averages each kind of bond's median. The formation energy is from the elements' crystals, in the same build and at the same cutoff but on their own k-meshes, with no correction. The electrons' responses are plain r²SCAN's. ε∞ and the Born charges are by perturbation theory, on a shifted 2×2×2 mesh. The spectrum is the DFT code's, of independent electrons on a 2×2×2 mesh, with the empty bands raised by HSE06's shift. Tauc's line is fitted where α is 100,000 to 400,000 per cm. The index is at 1550 nm, from that spectrum alone. The index leaves out the defects' absorption, below the Tauc gap or under 0.25 eV in r²SCAN. From that cut up to the foot of the range of Tauc's fit, or to 0.2 eV above the cut if that is higher, ε₂ is capped by a curve of Tauc's form, (1 − cut/E)², which is scaled to meet the spectrum there, so that ε₂ falls to zero with no step. That shape is a choice. The cut, and the share of ε₂ that the cap keeps, are the whole glass's. A nearly gapless cell's index can be a fifth from the others'.", "check_against_measurements": "None of these values has been checked against measurements.", "atoms_in_the_cell": {"Ga": 30, "S": 16, "Se": 56}, "density_g_per_cm3": 4.273, "youngs_modulus_gpa": null, "mean_coordination": 2.922, "mean_bond_length_angstrom": 2.389, "formation_energy_ev_per_atom": -0.417, "static_dielectric_constant": 11.775, "refractive_index": 2.499, "tauc_gap_ev": null, "bulk_modulus_gpa": null, "shear_modulus_gpa": null, "electronic_dielectric_constant": 6.687, "hse06_gap_between_levels_at_gamma_ev": 1.564, "failures": [], "structure_relaxed_by_dft": {"cubic_cell_side_angstrom": 13.977, "positions_angstrom": {"Ga": [[1.965, 3.103, 9.464], [6.761, 13.875, 0.475], [6.58, 2.627, 10.659], [5.767, 7.9, 7.74], [3.702, 6.198, 9.734], [9.888, 1.897, 9.919], [3.987, 1.4, 1.539], [9.335, 4.546, 4.484], [1.739, 6.665, 2.873], [6.497, 13.369, 10.707], [5.643, 7.808, 1.931], [4.975, 1.5, 8.027], [2.091, 4.825, 12.716], [13.95, 5.921, 10.158], [3.841, 9.69, 5.156], [11.17, 13.115, 5.797], [8.291, 2.727, 6.813], [2.055, 8.093, 7.81], [13.126, 2.418, 11.712], [7.447, 13.218, 7.418], [0.169, 11.052, 8.13], [8.636, 12.369, 3.329], [1.413, 1.361, 13.476], [8.46, 5.916, 0.77], [9.73, 11.514, 13.873], [4.713, 11.176, 2.612], [3.779, 12.037, 13.176], [0.452, 3.237, 2.628], [11.816, 10.551, 2.624], [0.45, 9.393, 4.783]], "S": [[0.025, 8.97, 7.049], [2.31, 8.082, 4.661], [5.755, 0.217, 6.384], [0.309, 4.363, 8.616], [13.171, 11.627, 1.174], [6.034, 12.432, 12.823], [3.438, 4.216, 10.9], [5.81, 1.908, 0.406], [4.901, 1.02, 10.334], [11.972, 1.283, 10.21], [13.846, 10.331, 10.25], [12.148, 11.299, 4.721], [11.201, 4.845, 3.136], [9.783, 0.159, 2.506], [6.851, 11.877, 9.113], [8.23, 3.857, 13.491]], "Se": [[12.275, 3.005, 1.572], [12.41, 12.841, 7.904], [1.209, 1.195, 3.592], [6.348, 12.993, 2.71], [3.505, 1.723, 3.798], [1.812, 7.614, 10.275], [2.789, 2.195, 7.441], [0.416, 0.327, 7.622], [3.737, 6.254, 1.481], [10.217, 12.052, 10.509], [3.705, 10.189, 0.75], [7.805, 2.721, 4.52], [0.663, 11.686, 4.28], [10.288, 4.326, 12.322], [0.952, 4.924, 4.184], [8.24, 7.635, 13.18], [10.301, 4.283, 6.77], [2.999, 5.827, 7.337], [11.124, 7.747, 11.724], [8.108, 6.651, 4.441], [9.444, 10.37, 2.023], [12.091, 7.268, 9.63], [9.253, 13.941, 0.357], [8.214, 1.02, 11.461], [12.999, 1.245, 13.874], [12.146, 2.719, 6.402], [6.497, 3.481, 8.344], [6.662, 4.554, 12.14], [1.996, 12.511, 7.692], [12.787, 8.316, 3.272], [7.773, 8.883, 6.942], [6.854, 5.746, 2.618], [13.666, 4.814, 12.33], [9.346, 0.805, 7.799], [5.016, 6.252, 6.163], [0.316, 7.905, 1.437], [10.645, 6.3, 1.542], [2.775, 7.025, 13.42], [5.773, 7.229, 9.999], [2.537, 13.562, 0.666], [0.776, 12.069, 11.231], [1.289, 1.349, 11.067], [8.938, 11.987, 5.706], [12.404, 9.04, 13.1], [8.932, 8.746, 9.021], [10.678, 10.21, 8.958], [12.096, 11.579, 13.21], [11.635, 1.231, 4.695], [3.278, 11.905, 4.428], [8.71, 10.859, 11.85], [2.27, 3.305, 0.646], [3.911, 9.668, 7.576], [9.582, 4.294, 10.148], [6.273, 8.871, 13.91], [5.867, 9.34, 3.829], [3.101, 11.736, 10.956]]}}, "notes_on_the_results": {"why_null": "Values of tauc_gap_ev that aren't known to be sound are left out. Values of youngs_modulus_gpa, bulk_modulus_gpa and shear_modulus_gpa that aren't known to be sound are left out."}, "run_times": ["melt and quench on a learned NEP in LAMMPS, and an anneal on PET-MAD-S 1.6, of which only 4 hot melts are used here, 6 runs (98 to 102 atoms): 715 to 1,425 s each on 4 vCPUs (AMD EPYC, Intel Xeon).", "r²SCAN+rVV10 dynamics in the DFT code, for one of a quench's four stages, 16 runs (98 to 102 atoms): 238 to 384 s each on one H100.", "r²SCAN+rVV10 relaxation, 4 runs (98 to 102 atoms): 93 to 295 s each on 8 vCPUs (AMD EPYC, Intel Xeon).", "r²SCAN optical spectrum and HSE06 levels in the DFT code, 4 runs (98 to 102 atoms): 130 to 343 s each on 16 vCPUs (AMD EPYC, Intel Xeon).", "r²SCAN+rVV10 elastic constants in the DFT code, with the ions' moves proposed by the learned potential PET-MAD-S 1.6, 4 runs (98 to 102 atoms): 173 to 313 s each on 16 vCPUs (AMD EPYC).", "r²SCAN response to a field in the DFT code, 3 runs (98 to 102 atoms): 20 to 21 s each on one H100.", "r²SCAN+rVV10 force constants in the DFT code, along moves proposed by the learned potential PET-MAD-S 1.6, 3 runs (98 to 102 atoms): 138 to 264 s each on 16 vCPUs (AMD EPYC, Intel Xeon)."]}